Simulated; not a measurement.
{"formula": "CdIn2S4", "space_group": "Fd-3m", "property": "the gap in a hybrid that is tuned to an exact condition in this crystal", "method": {"name": "an optimally tuned hybrid, starting from the crystal as relaxed in r²SCAN", "program": "Our DFT code; Quantum ESPRESSO 7.5 and the patched development version 8.0dev_s227 for the tuning; Wannier90 4.0.3", "run_in": "an optimally tuned hybrid with spin–orbit coupling", "in_general": "It is a PBE-based variant of Wing et al.'s hybrid (arXiv:2012.03278). Exact exchange has a share 1/ε∞ at long range. At short range it is tuned until removing an electron from a valence Wannier function costs its level's depth. Elements beyond Ni bring spin–orbit coupling. On 16 simple solids' measured cells, ours missed measured gaps by 0.13 eV on average, 0.4 at worst, allowing for omitted zero-point motion. Quantum ESPRESSO gives the energies, Wannier90 the function, pydefect the images' term and our DFT code the bands. Our own scripts find the share and the function's level and spread, and take spin–orbit coupling and off-mesh edges from a simpler hybrid.", "caveats": ["With r²SCAN's permittivity in place of a hybrid's, this version's gaps lay 0.1 eV under the published method's on average in 16 solids, and 0.3 eV under at most.", "It is calculated as a normal spinel, with all the Cd on the tetrahedral sites. Real samples can be partly inverted."]}, "notes": ["The crystal as relaxed in r²SCAN was calculated, with no atom moved, in a hybrid based on PBE whose share of exact exchange changes smoothly with the distance between electrons, from one value to another, and is half-way at 1.3 Å. That distance, set by a range parameter of 0.2 per bohr, is held fixed. Quantum ESPRESSO and Wannier90 tuned the share, and our DFT code gave the bands.", "The share at short range was tuned on a Wannier function of the topmost isolated valence bands (12 per formula unit), the one whose mean level was highest in a first trial. Its centre is at S, and its spread is 2.67 Å²."], "values": {"band_gap_by_the_optimally_tuned_hybrid_in_eV": 2.47, "excess_of_the_least_direct_gap_over_the_band_gap_by_the_optimally_tuned_hybrid_in_eV": 0.11, "tuned_share_of_exact_exchange_at_short_range_in_%": 24.2, "spread_of_the_Wannier_function_that_it's_tuned_on_in_Å²": 2.67}, "structure": {"origin_choice": 2, "cell": {"a": 10.918}, "sites": [["Cd", "8a", 0.125, 0.125, 0.125], ["In", "16d", 0.5, 0.5, 0.5], ["S", "32e", 0.2595, 0.2595, 0.2595]], "relaxed_in": "r²SCAN", "starting_structure": "a measured one from the Crystallography Open Database"}, "notes_on_the_results": {"notes": ["At long range the share is 15.7%, the inverse of the electronic permittivity, which by perturbation theory in r²SCAN is 6.37.", "In exact theory, taking an electron out of the highest filled level costs just that level's depth. A solid's bands are too spread out to show whether a hybrid obeys this, so it is asked of the function. In a cell of 56 atoms, with 0.30 eV added for the hole's periodic images, taking the electron out cost 0.04 eV more than the depth at a share of 22%, and 0.03 eV less than the depth at a share of 26%. A straight line through those gives the tuned share, 24.2%. An error of a tenth in the images' term would move that by 1.5 points.", "Band gap in the tuned hybrid, with spin–orbit coupling: 2.47 eV, indirect, from a point near k = (0.58, 0.58, 0) to Γ. The least direct gap is 2.58 eV, at Γ. Without the coupling the band gap is the same. Here k is in the reciprocal axes of the conventional cell."]}, "run_times": {"this_calculation": ["Our DFT code, r²SCAN DFPT permittivity and Born charges with their ground state (14 atoms, 4×4×4 k-mesh, 8×8×8 k-mesh for the field's response in a reduced basis): 2.5 min on 16 vCPUs (AMD EPYC).", "pydefect, image-charge correction: 3 s on 4 vCPUs (AMD EPYC).", "Our DFT code, PBE-based global hybrid single point with band energies (14 atoms, 3×3×3 k-mesh, bands at 4 k-points): 73 s on 16 vCPUs (Intel Xeon).", "Our DFT code, range-separated hybrid single point (14 atoms, 3×3×3 k-mesh): 23 s on 16 vCPUs (Intel Xeon).", "Our DFT code, r²SCAN+SOC single point with band energies (14 atoms, 3×3×3 k-mesh, with a search for the band edges over many further k-points): 68 s on 16 vCPUs (AMD EPYC).", "Our DFT code, PBE-based global hybrid+SOC single point with band energies (14 atoms, 3×3×3 k-mesh, bands at 2 k-points): 2.0 min on 32 vCPUs (Intel Xeon)."]}}